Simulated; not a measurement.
{"material": "monolayer Sb₂Te₃ on Bi(0001)", "family": "contacts to monolayer semiconductors", "design": {"channel": "Sb2Te3", "contact": "Bi", "face": null}, "system": "monolayer Sb₂Te₃ on Bi(0001)", "channel": "Sb₂Te₃", "contact": "Bi", "contact_structure": "arsenic type", "contact_face": "(0001)", "method": "One unstrained sheet on a slab of the contact, relaxed in r²SCAN+rVV10 by our DFT code, with 0.1 eV of Gaussian smearing, from a structure that the learned potential PET-MAD had chosen and relaxed. The free sheet's HSE06 band edges, with spin–orbit shifts from r²SCAN in VASP, are placed by the electrostatic potential at the sheet's innermost atoms. The values are the cells' weighted mean.", "check_against_measurements": {"summary": "Against published spectra of 18 monolayers on clean conductors (such as those of Bruix et al.), hole barriers were 0.20 eV off (root mean square, and 0.64 at worst), and the change from one channel to another 0.13 eV off, while three monolayer transistors' electron barriers (Xing et al. and Liu et al.) were 0.16 to 0.63 eV under the calculated ones. The change from one contact to another is much less sure: in those spectra it was 0.23 eV off, no better than predicting no change (0.20), and in devices, mostly of thicker flakes that were calculated as one sheet, it was 0.34 eV off against 0.42, a gain that rests on one laboratory's series, with only 5 of 14 large calculated changes measured at half their size or more. One more measured contact gave no result, as its relaxation didn't settle. A later comparison, with one spectrum each of MoSSe, WSSe, PtTe₂, phosphorene, arsenene and PbI₂ (such as that of Sakano et al.), was worse: their hole barriers were 0.38 eV off (0.73 for phosphorene), and a change of channel 0.41 eV, against 0.73 for predicting none. Beyond those, only the dichalcogenides of Mo and W, PtSe₂, InSe and GaSe were compared. The other properties, the metallic compounds and most of the other contacts weren't.", "properties": {"electron barrier": {"bar": "missed, with an error of 0.23 eV in a change of contact in spectra, against 0.20 for predicting no change, though it met the bar in devices and, over all the spectra, for a change of channel", "least_change_taken_as_resolved": "0.45 eV"}, "hole barrier": {"bar": "missed, with an error of 0.23 eV in a change of contact in spectra, against 0.20 for predicting no change, though it met the bar in devices and, over all the spectra, for a change of channel", "least_change_taken_as_resolved": "0.45 eV"}}, "failed": {"a barrier's change between two contacts, against spectra": "an error in a change of 0.23 eV, against a bar of 0.40 and 0.20 for predicting no change, though it beat that against devices"}}, "limits": "This is an ideal, clean and static contact to an undoped sheet, unlike a metal that is evaporated straight onto one. The free sheet's edges are moved rigidly, which leaves out the contact's screening of the gap and the mixing of their states. Barriers read from transistors can be far lower. Only pure Fe, Co and Ni have spin, and no charge density wave is looked for, though a contact's free top layer can relax into one. The sheet can shift one thin slab's work function by up to about 0.3 eV.", "caution": "Some of these results are doubtful; see the notes after them.", "definitions": "The electron barrier is the sheet's conduction edge less the Fermi level, and the hole barrier the Fermi level less its valence edge. The spacing is between the two facing planes of atoms. The work of separation parts the two without letting either relax.", "free_sheet": {"structure": "quintuple layer", "lattice_A": [4.263, 4.263], "ionisation_energy_eV": 5.16, "electron_affinity_eV": 4.426}, "values": {"electron_barrier_eV": -0.237, "hole_barrier_eV": 0.971, "work_function_of_slab_underside_eV": 3.965, "vacuum_level_change_on_adding_sheet_eV": 0.247, "rigid_work_of_separation_J_per_m2": 0.316, "spacing_between_outer_planes_A": 3.212}, "cells": [{"contact_thickness": "6 planes", "contact_strains": [-0.0182, -0.0182], "area_A2": 204.63, "weight": 0.5, "values": {"electron_barrier_eV": -0.239, "hole_barrier_eV": 0.973, "work_function_of_slab_underside_eV": 3.961, "vacuum_level_change_on_adding_sheet_eV": 0.249, "rigid_work_of_separation_J_per_m2": 0.314, "spacing_between_outer_planes_A": 3.211}, "largest_force_eV_per_A": 0.005, "structure_from_learned_potential": {"cell_A": [[-4.263, 14.769, 0.0], [-10.658, -11.076, 0.0], [0.0, 0.0, 34.815]], "symbols": ["Sb", "Sb", "Te", "Te", "Te", "Sb", "Sb", "Te", "Te", "Te", "Sb", "Sb", "Te", "Te", "Te", "Sb", "Sb", "Te", "Te", "Te", "Sb", "Sb", "Te", "Te", "Te", "Sb", "Sb", "Te", "Te", "Te", "Sb", "Sb", "Te", "Te", "Te", "Sb", "Sb", "Te", "Te", "Te", "Sb", "Sb", "Te", "Te", "Te", "Sb", "Sb", "Te", "Te", "Te", "Sb", "Sb", "Te", "Te", "Te", "Sb", "Sb", "Te", "Te", "Te", "Sb", "Sb", "Te", "Te", "Te", "Bi", "Bi", "Bi", "Bi", "Bi", "Bi", "Bi", "Bi", "Bi", "Bi", "Bi", "Bi", "Bi", "Bi", "Bi", "Bi", "Bi", "Bi", "Bi", "Bi", "Bi", "Bi", "Bi", "Bi", "Bi", "Bi", "Bi", "Bi", "Bi", "Bi", "Bi", "Bi", "Bi", "Bi", "Bi", "Bi", "Bi", "Bi", "Bi", "Bi", "Bi", "Bi", "Bi", "Bi", "Bi", "Bi", "Bi", "Bi", "Bi", "Bi", "Bi", "Bi", "Bi", "Bi", "Bi", "Bi", "Bi", "Bi", "Bi", "Bi", "Bi", "Bi", "Bi", "Bi", "Bi", "Bi", "Bi", "Bi", "Bi", "Bi", "Bi", "Bi"], "positions_A": [[-12.5, 4.888, 22.174], [-12.52, 7.381, 26.092], [-10.369, 6.155, 24.09], [-12.531, 4.914, 27.809], [-12.479, 7.333, 20.404], [-14.631, 8.594, 22.098], [-14.67, 11.045, 26.077], [-12.517, 9.84, 24.107], [-14.661, 8.578, 27.799], [-14.673, 11.046, 20.37], [-16.832, 12.262, 22.119], [-16.813, 14.732, 26.108], [-14.691, 13.489, 24.107], [-16.811, 12.265, 27.799], [-16.866, 14.716, 20.44], [-10.382, 8.608, 22.092], [-10.414, 11.081, 26.077], [-8.281, 9.863, 24.097], [-10.383, 8.622, 27.797], [-10.405, 11.106, 20.374], [-12.549, 12.293, 22.082], [-12.566, 14.753, 26.085], [-10.442, 13.555, 24.102], [-12.555, 12.298, 27.793], [-12.563, 14.739, 20.37], [-14.684, 15.948, 22.126], [-14.673, 18.45, 26.104], [-12.553, 17.216, 24.076], [-14.701, 15.99, 27.804], [-14.68, 18.373, 20.412], [-8.294, 12.342, 22.13], [-8.301, 14.768, 26.098], [-6.162, 13.55, 24.116], [-8.277, 12.318, 27.802], [-8.238, 14.822, 20.416], [-10.411, 16.014, 22.09], [-10.423, 18.448, 26.093], [-8.293, 17.236, 24.08], [-10.442, 16.0, 27.798], [-10.388, 18.451, 20.341], [-12.526, 19.663, 22.084], [-12.53, 22.156, 26.097], [-10.408, 20.906, 24.056], [-12.542, 19.694, 27.801], [-12.553, 22.138, 20.358], [-4.035, 12.284, 22.183], [-4.012, 14.758, 26.122], [-1.879, 13.506, 24.115], [-4.016, 12.294, 27.815], [-3.981, 14.75, 20.491], [-6.124, 16.021, 22.162], [-6.142, 18.437, 26.104], [-3.98, 17.226, 24.114], [-6.152, 15.98, 27.811], [-6.074, 18.463, 20.39], [-8.271, 19.689, 22.079], [-8.274, 22.118, 26.092], [-6.137, 20.879, 24.088], [-8.283, 19.658, 27.801], [-8.315, 22.163, 20.372], [-10.437, 23.377, 22.109], [-10.417, 25.839, 26.112], [-8.293, 24.572, 24.099], [-10.391, 23.375, 27.803], [-10.456, 25.892, 20.433], [-0.035, -0.003, 17.043], [-2.119, 7.366, 17.215], [-3.269, 3.037, 17.153], [-4.279, -1.287, 17.15], [-5.307, -5.553, 17.233], [-5.268, 10.427, 17.105], [-6.379, 6.149, 17.203], [-7.485, 1.878, 17.211], [-8.521, -2.455, 17.274], [-9.656, -6.758, 17.187], [-10.675, 4.994, 17.138], [-11.695, 0.667, 17.118], [-9.922, 2.536, 15.503], [-7.817, -4.91, 15.605], [-8.904, -9.167, 15.48], [-14.18, 1.215, 15.437], [-4.576, 7.936, 15.515], [-10.979, -1.864, 15.57], [-12.142, -6.17, 15.533], [-2.571, 0.59, 15.469], [-3.544, -3.754, 15.518], [-8.844, 6.806, 15.53], [-5.738, 3.698, 15.516], [-6.795, -0.612, 15.571], [-12.435, 3.077, 12.941], [-10.303, -4.308, 12.941], [-0.711, 2.461, 12.941], [-1.776, -1.846, 12.941], [-7.106, 8.615, 12.941], [-2.842, 9.846, 12.941], [-3.908, 5.538, 12.941], [-4.974, 1.231, 12.941], [-6.04, -3.077, 12.941], [-7.106, -7.384, 12.941], [-8.171, 4.308, 12.941], [-9.237, 0.0, 12.941], [-7.461, 1.846, 11.294], [-5.329, -5.538, 11.294], [-10.658, 4.923, 11.294], [-11.724, 0.615, 11.294], [-2.132, 7.384, 11.294], [-8.527, -2.461, 11.294], [-9.592, -6.769, 11.294], [0.0, 0.0, 11.294], [-5.329, 10.461, 11.294], [-6.395, 6.154, 11.294], [-3.198, 3.077, 11.294], [-4.263, -1.231, 11.294], [-9.948, 2.461, 8.651], [-7.816, -4.923, 8.651], [-8.882, -9.23, 8.651], [-14.211, 1.231, 8.651], [-4.619, 8.0, 8.651], [-11.014, -1.846, 8.651], [-12.079, -6.154, 8.651], [-2.487, 0.615, 8.651], [-3.553, -3.692, 8.651], [-8.882, 6.769, 8.651], [-5.684, 3.692, 8.651], [-6.75, -0.615, 8.651], [-4.974, 1.231, 7.0], [-7.106, 8.615, 7.0], [-8.171, 4.308, 7.0], [-9.237, 0.0, 7.0], [-10.303, -4.308, 7.0], [-6.04, -3.077, 7.0], [-7.106, -7.384, 7.0], [-12.435, 3.077, 7.0], [-13.5, -1.231, 7.0], [-3.908, 5.538, 7.0], [-11.369, -8.615, 7.0], [-1.776, -1.846, 7.0]]}, "structure_after_dft": {"cell_A": [[-4.263, 14.769, 0.0], [-10.658, -11.076, 0.0], [0.0, 0.0, 34.815]], "symbols": ["Sb", "Sb", "Te", "Te", "Te", "Sb", "Sb", "Te", "Te", "Te", "Sb", "Sb", "Te", "Te", "Te", "Sb", "Sb", "Te", "Te", "Te", "Sb", "Sb", "Te", "Te", "Te", "Sb", "Sb", "Te", "Te", "Te", "Sb", "Sb", "Te", "Te", "Te", "Sb", "Sb", "Te", "Te", "Te", "Sb", "Sb", "Te", "Te", "Te", "Sb", "Sb", "Te", "Te", "Te", "Sb", "Sb", "Te", "Te", "Te", "Sb", "Sb", "Te", "Te", "Te", "Sb", "Sb", "Te", "Te", "Te", "Bi", "Bi", "Bi", "Bi", "Bi", "Bi", "Bi", "Bi", "Bi", "Bi", "Bi", "Bi", "Bi", "Bi", "Bi", "Bi", "Bi", "Bi", "Bi", "Bi", "Bi", "Bi", "Bi", "Bi", "Bi", "Bi", "Bi", "Bi", "Bi", "Bi", "Bi", "Bi", "Bi", "Bi", "Bi", "Bi", "Bi", "Bi", "Bi", "Bi", "Bi", "Bi", "Bi", "Bi", "Bi", "Bi", "Bi", "Bi", "Bi", "Bi", "Bi", "Bi", "Bi", "Bi", "Bi", "Bi", "Bi", "Bi", "Bi", "Bi", "Bi", "Bi", "Bi", "Bi", "Bi", "Bi", "Bi", "Bi", "Bi", "Bi", "Bi", "Bi"], "positions_A": [[-12.508, 4.891, 22.135], [-12.521, 7.389, 26.048], [-10.37, 6.155, 24.049], [-12.529, 4.911, 27.749], [-12.487, 7.334, 20.372], [-14.645, 8.6, 22.064], [-14.659, 11.052, 26.03], [-12.516, 9.84, 24.082], [-14.658, 8.58, 27.745], [-14.677, 11.051, 20.323], [-16.835, 12.268, 22.075], [-16.803, 14.732, 26.065], [-14.689, 13.488, 24.078], [-16.812, 12.266, 27.743], [-16.868, 14.721, 20.409], [-10.388, 8.601, 22.054], [-10.42, 11.079, 26.032], [-8.279, 9.859, 24.062], [-10.381, 8.616, 27.742], [-10.417, 11.096, 20.327], [-12.551, 12.294, 22.024], [-12.558, 14.741, 26.037], [-10.445, 13.55, 24.074], [-12.551, 12.298, 27.743], [-12.556, 14.736, 20.33], [-14.679, 15.957, 22.092], [-14.672, 18.444, 26.068], [-12.556, 17.217, 24.042], [-14.696, 15.987, 27.746], [-14.676, 18.367, 20.378], [-8.296, 12.329, 22.094], [-8.3, 14.762, 26.059], [-6.169, 13.546, 24.071], [-8.277, 12.318, 27.747], [-8.246, 14.821, 20.39], [-10.412, 16.013, 22.063], [-10.418, 18.444, 26.054], [-8.294, 17.236, 24.04], [-10.435, 16.002, 27.74], [-10.388, 18.447, 20.314], [-12.527, 19.666, 22.052], [-12.539, 22.159, 26.049], [-10.407, 20.905, 24.013], [-12.539, 19.69, 27.737], [-12.559, 22.134, 20.323], [-4.036, 12.287, 22.159], [-4.01, 14.759, 26.087], [-1.877, 13.503, 24.07], [-4.017, 12.292, 27.752], [-3.989, 14.75, 20.459], [-6.133, 16.017, 22.135], [-6.13, 18.449, 26.061], [-3.979, 17.229, 24.07], [-6.149, 15.984, 27.748], [-6.076, 18.468, 20.362], [-8.28, 19.687, 22.049], [-8.266, 22.128, 26.052], [-6.135, 20.88, 24.055], [-8.281, 19.662, 27.738], [-8.318, 22.162, 20.333], [-10.434, 23.367, 22.071], [-10.422, 25.84, 26.072], [-8.292, 24.569, 24.056], [-10.396, 23.372, 27.74], [-10.465, 25.889, 20.403], [-0.024, -0.006, 16.993], [-2.114, 7.377, 17.2], [-3.257, 3.034, 17.145], [-4.254, -1.296, 17.127], [-5.308, -5.558, 17.215], [-5.26, 10.43, 17.081], [-6.377, 6.15, 17.216], [-7.472, 1.876, 17.202], [-8.513, -2.452, 17.27], [-9.664, -6.765, 17.17], [-10.678, 4.989, 17.119], [-11.687, 0.679, 17.092], [-9.902, 2.532, 15.481], [-7.82, -4.907, 15.595], [-8.891, -9.16, 15.448], [-14.17, 1.204, 15.403], [-4.582, 7.929, 15.503], [-10.966, -1.861, 15.557], [-12.14, -6.16, 15.516], [-2.567, 0.6, 15.439], [-3.544, -3.762, 15.494], [-8.834, 6.797, 15.519], [-5.727, 3.706, 15.514], [-6.781, -0.615, 15.562], [-12.435, 3.077, 12.957], [-10.303, -4.308, 12.957], [-0.711, 2.461, 12.957], [-1.776, -1.846, 12.957], [-7.106, 8.615, 12.957], [-2.842, 9.846, 12.957], [-3.908, 5.538, 12.957], [-4.974, 1.231, 12.957], [-6.04, -3.077, 12.957], [-7.106, -7.384, 12.957], [-8.171, 4.308, 12.957], [-9.237, 0.0, 12.957], [-7.461, 1.846, 11.314], [-5.329, -5.538, 11.314], [-10.658, 4.923, 11.314], [-11.724, 0.615, 11.314], [-2.132, 7.384, 11.314], [-8.527, -2.461, 11.314], [-9.592, -6.769, 11.314], [0.0, 0.0, 11.314], [-5.329, 10.461, 11.314], [-6.395, 6.154, 11.314], [-3.198, 3.077, 11.314], [-4.263, -1.231, 11.314], [-9.948, 2.461, 8.761], [-7.816, -4.923, 8.761], [-8.882, -9.23, 8.761], [-14.211, 1.231, 8.761], [-4.619, 8.0, 8.761], [-11.014, -1.846, 8.761], [-12.079, -6.154, 8.761], [-2.487, 0.615, 8.761], [-3.553, -3.692, 8.761], [-8.882, 6.769, 8.761], [-5.684, 3.692, 8.761], [-6.75, -0.615, 8.761], [-4.974, 1.231, 7.112], [-7.106, 8.615, 7.112], [-8.171, 4.308, 7.112], [-9.237, 0.0, 7.112], [-10.303, -4.308, 7.112], [-6.04, -3.077, 7.112], [-7.106, -7.384, 7.112], [-12.435, 3.077, 7.112], [-13.5, -1.231, 7.112], [-3.908, 5.538, 7.112], [-11.369, -8.615, 7.112], [-1.776, -1.846, 7.112]]}}, {"contact_thickness": "8 planes", "contact_strains": [-0.0182, -0.0182], "area_A2": 204.63, "weight": 0.5, "values": {"electron_barrier_eV": -0.234, "hole_barrier_eV": 0.968, "work_function_of_slab_underside_eV": 3.969, "vacuum_level_change_on_adding_sheet_eV": 0.245, "rigid_work_of_separation_J_per_m2": 0.317, "spacing_between_outer_planes_A": 3.213}, "largest_force_eV_per_A": 0.013, "structure_from_learned_potential": {"cell_A": [[-4.263, 14.769, 0.0], [-10.658, -11.076, 0.0], [0.0, 0.0, 39.056]], "symbols": ["Sb", "Sb", "Te", "Te", "Te", "Sb", "Sb", "Te", "Te", "Te", "Sb", "Sb", "Te", "Te", "Te", "Sb", "Sb", "Te", "Te", "Te", "Sb", "Sb", "Te", "Te", "Te", "Sb", "Sb", "Te", "Te", "Te", "Sb", "Sb", "Te", "Te", "Te", "Sb", "Sb", "Te", "Te", "Te", "Sb", "Sb", "Te", "Te", "Te", "Sb", "Sb", "Te", "Te", "Te", "Sb", "Sb", "Te", "Te", "Te", "Sb", "Sb", "Te", "Te", "Te", "Sb", "Sb", "Te", "Te", "Te", "Bi", "Bi", "Bi", "Bi", "Bi", "Bi", "Bi", "Bi", "Bi", "Bi", "Bi", "Bi", "Bi", "Bi", "Bi", "Bi", "Bi", "Bi", "Bi", "Bi", "Bi", "Bi", "Bi", "Bi", "Bi", "Bi", "Bi", "Bi", "Bi", "Bi", "Bi", "Bi", "Bi", "Bi", "Bi", "Bi", "Bi", "Bi", "Bi", "Bi", "Bi", "Bi", "Bi", "Bi", "Bi", "Bi", "Bi", "Bi", "Bi", "Bi", "Bi", "Bi", "Bi", "Bi", "Bi", "Bi", "Bi", "Bi", "Bi", "Bi", "Bi", "Bi", "Bi", "Bi", "Bi", "Bi", "Bi", "Bi", "Bi", "Bi", "Bi", "Bi", "Bi", "Bi", "Bi", "Bi", "Bi", "Bi", "Bi", "Bi", "Bi", "Bi", "Bi", "Bi", "Bi", "Bi", "Bi", "Bi", "Bi", "Bi", "Bi", "Bi", "Bi", "Bi", "Bi", "Bi"], "positions_A": [[-18.317, -4.468, 26.375], [-18.354, -2.011, 30.319], [-16.19, -3.221, 28.339], [-18.351, -4.48, 32.042], [-18.324, -2.02, 24.616], [-20.502, -0.798, 26.332], [-20.506, 1.664, 30.328], [-18.372, 0.43, 28.341], [-20.499, -0.809, 32.033], [-20.554, 1.653, 24.636], [-22.664, 2.889, 26.4], [-22.637, 5.372, 30.365], [-20.515, 4.112, 28.347], [-22.636, 2.904, 32.045], [-22.657, 5.364, 24.73], [-16.221, -0.768, 26.321], [-16.251, 1.689, 30.311], [-14.121, 0.495, 28.342], [-16.227, -0.767, 32.031], [-16.248, 1.696, 24.602], [-18.389, 2.884, 26.336], [-18.38, 5.37, 30.338], [-16.271, 4.155, 28.324], [-18.397, 2.916, 32.036], [-18.39, 5.311, 24.629], [-20.478, 6.577, 26.398], [-20.485, 9.075, 30.34], [-18.344, 7.845, 28.315], [-20.505, 6.616, 32.05], [-20.456, 9.012, 24.661], [-14.122, 2.96, 26.346], [-14.123, 5.384, 30.321], [-11.997, 4.181, 28.337], [-14.13, 2.94, 32.034], [-14.069, 5.404, 24.599], [-16.226, 6.606, 26.312], [-16.236, 9.076, 30.321], [-14.111, 7.845, 28.29], [-16.258, 6.625, 32.029], [-16.238, 9.051, 24.572], [-18.333, 10.293, 26.329], [-18.363, 12.78, 30.318], [-16.228, 11.55, 28.309], [-18.344, 10.321, 32.03], [-18.366, 12.786, 24.6], [-9.846, 2.946, 26.416], [-9.836, 5.38, 30.35], [-7.685, 4.151, 28.35], [-9.845, 2.922, 32.056], [-9.764, 5.406, 24.672], [-11.958, 6.637, 26.342], [-11.968, 9.058, 30.327], [-9.818, 7.829, 28.33], [-11.985, 6.596, 32.035], [-11.96, 9.088, 24.591], [-14.118, 10.3, 26.31], [-14.111, 12.762, 30.337], [-11.982, 11.492, 28.321], [-14.095, 10.296, 32.028], [-14.161, 12.805, 24.634], [-16.258, 14.021, 26.35], [-16.253, 16.471, 30.345], [-14.124, 15.235, 28.344], [-16.222, 14.015, 32.04], [-16.244, 16.535, 24.666], [-0.025, -0.003, 21.464], [-2.106, 7.393, 21.444], [-3.205, 3.149, 21.395], [-4.236, -1.19, 21.441], [-5.37, -5.552, 21.464], [-5.336, 10.45, 21.516], [-6.443, 6.191, 21.378], [-7.45, 1.868, 21.283], [-8.478, -2.488, 21.387], [-9.623, -6.78, 21.431], [-10.723, 4.886, 21.34], [-11.699, 0.561, 21.376], [-9.985, 2.432, 19.68], [-7.823, -4.97, 19.761], [-8.967, -9.241, 19.751], [-14.245, 1.206, 19.82], [-4.605, 8.041, 19.801], [-10.975, -1.899, 19.742], [-12.07, -6.111, 19.749], [-2.478, 0.661, 19.78], [-3.553, -3.7, 19.845], [-8.949, 6.791, 19.747], [-5.668, 3.766, 19.701], [-6.696, -0.644, 19.725], [-12.435, 3.077, 17.187], [-10.303, -4.308, 17.187], [-0.711, 2.461, 17.187], [-1.776, -1.846, 17.187], [-7.106, 8.615, 17.187], [-2.842, 9.846, 17.187], [-3.908, 5.538, 17.187], [-4.974, 1.231, 17.187], [-6.04, -3.077, 17.187], [-7.106, -7.384, 17.187], [-8.171, 4.308, 17.187], [-9.237, 0.0, 17.187], [-7.461, 1.846, 15.54], [-5.329, -5.538, 15.54], [-10.658, 4.923, 15.54], [-11.724, 0.615, 15.54], [-2.132, 7.384, 15.54], [-8.527, -2.461, 15.54], [-9.592, -6.769, 15.54], [0.0, 0.0, 15.54], [-5.329, 10.461, 15.54], [-6.395, 6.154, 15.54], [-3.198, 3.077, 15.54], [-4.263, -1.231, 15.54], [-9.948, 2.461, 12.942], [-7.816, -4.923, 12.942], [-8.882, -9.23, 12.942], [-14.211, 1.231, 12.942], [-4.619, 8.0, 12.942], [-11.014, -1.846, 12.942], [-12.079, -6.154, 12.942], [-2.487, 0.615, 12.942], [-3.553, -3.692, 12.942], [-8.882, 6.769, 12.942], [-5.684, 3.692, 12.942], [-6.75, -0.615, 12.942], [-4.974, 1.231, 11.298], [-7.106, 8.615, 11.298], [-8.171, 4.308, 11.298], [-9.237, 0.0, 11.298], [-10.303, -4.308, 11.298], [-6.04, -3.077, 11.298], [-7.106, -7.384, 11.298], [-12.435, 3.077, 11.298], [-13.5, -1.231, 11.298], [-3.908, 5.538, 11.298], [-11.369, -8.615, 11.298], [-1.776, -1.846, 11.298], [-7.461, 1.846, 8.654], [-5.329, -5.538, 8.654], [-10.658, 4.923, 8.654], [-11.724, 0.615, 8.654], [-2.132, 7.384, 8.654], [-8.527, -2.461, 8.654], [-9.592, -6.769, 8.654], [0.0, 0.0, 8.654], [-5.329, 10.461, 8.654], [-6.395, 6.154, 8.654], [-3.198, 3.077, 8.654], [-4.263, -1.231, 8.654], [-2.487, 0.615, 7.0], [-4.619, 8.0, 7.0], [-5.684, 3.692, 7.0], [-6.75, -0.615, 7.0], [-7.816, -4.923, 7.0], [-7.816, 11.076, 7.0], [-8.882, 6.769, 7.0], [-9.948, 2.461, 7.0], [-11.014, -1.846, 7.0], [-12.079, -6.154, 7.0], [-13.145, 5.538, 7.0], [-14.211, 1.231, 7.0]]}, "structure_after_dft": {"cell_A": [[-4.263, 14.769, 0.0], [-10.658, -11.076, 0.0], [0.0, 0.0, 39.056]], "symbols": ["Sb", "Sb", "Te", "Te", "Te", "Sb", "Sb", "Te", "Te", "Te", "Sb", "Sb", "Te", "Te", "Te", "Sb", "Sb", "Te", "Te", "Te", "Sb", "Sb", "Te", "Te", "Te", "Sb", "Sb", "Te", "Te", "Te", "Sb", "Sb", "Te", "Te", "Te", "Sb", "Sb", "Te", "Te", "Te", "Sb", "Sb", "Te", "Te", "Te", "Sb", "Sb", "Te", "Te", "Te", "Sb", "Sb", "Te", "Te", "Te", "Sb", "Sb", "Te", "Te", "Te", "Sb", "Sb", "Te", "Te", "Te", "Bi", "Bi", "Bi", "Bi", "Bi", "Bi", "Bi", "Bi", "Bi", "Bi", "Bi", "Bi", "Bi", "Bi", "Bi", "Bi", "Bi", "Bi", "Bi", "Bi", "Bi", "Bi", "Bi", "Bi", "Bi", "Bi", "Bi", "Bi", "Bi", "Bi", "Bi", "Bi", "Bi", "Bi", "Bi", "Bi", "Bi", "Bi", "Bi", "Bi", "Bi", "Bi", "Bi", "Bi", "Bi", "Bi", "Bi", "Bi", "Bi", "Bi", "Bi", "Bi", "Bi", "Bi", "Bi", "Bi", "Bi", "Bi", "Bi", "Bi", "Bi", "Bi", "Bi", "Bi", "Bi", "Bi", "Bi", "Bi", "Bi", "Bi", "Bi", "Bi", "Bi", "Bi", "Bi", "Bi", "Bi", "Bi", "Bi", "Bi", "Bi", "Bi", "Bi", "Bi", "Bi", "Bi", "Bi", "Bi", "Bi", "Bi", "Bi", "Bi", "Bi", "Bi", "Bi", "Bi"], "positions_A": [[-18.332, -4.467, 26.314], [-18.347, -2.002, 30.248], [-16.195, -3.219, 28.285], [-18.351, -4.479, 31.961], [-18.329, -2.015, 24.544], [-20.51, -0.79, 26.264], [-20.491, 1.662, 30.258], [-18.368, 0.431, 28.295], [-20.5, -0.805, 31.954], [-20.558, 1.666, 24.577], [-22.668, 2.9, 26.338], [-22.632, 5.373, 30.299], [-20.51, 4.109, 28.283], [-22.635, 2.906, 31.96], [-22.658, 5.368, 24.669], [-16.228, -0.77, 26.235], [-16.25, 1.682, 30.241], [-14.124, 0.486, 28.292], [-16.225, -0.771, 31.956], [-16.247, 1.694, 24.53], [-18.387, 2.894, 26.272], [-18.374, 5.362, 30.273], [-16.268, 4.15, 28.274], [-18.392, 2.913, 31.958], [-18.39, 5.31, 24.577], [-20.485, 6.583, 26.352], [-20.484, 9.085, 30.277], [-18.347, 7.842, 28.256], [-20.504, 6.612, 31.962], [-20.462, 9.009, 24.61], [-14.114, 2.954, 26.282], [-14.123, 5.375, 30.264], [-11.999, 4.178, 28.27], [-14.123, 2.939, 31.956], [-14.071, 5.402, 24.548], [-16.23, 6.606, 26.266], [-16.236, 9.079, 30.267], [-14.112, 7.844, 28.228], [-16.252, 6.621, 31.951], [-16.244, 9.044, 24.528], [-18.342, 10.286, 26.28], [-18.37, 12.786, 30.248], [-16.226, 11.545, 28.252], [-18.344, 10.314, 31.953], [-18.373, 12.774, 24.541], [-9.842, 2.94, 26.372], [-9.833, 5.387, 30.288], [-7.687, 4.156, 28.283], [-9.843, 2.923, 31.964], [-9.772, 5.402, 24.621], [-11.964, 6.635, 26.288], [-11.958, 9.063, 30.263], [-9.82, 7.834, 28.272], [-11.98, 6.601, 31.953], [-11.961, 9.091, 24.533], [-14.119, 10.296, 26.261], [-14.108, 12.765, 30.278], [-11.978, 11.495, 28.258], [-14.097, 10.296, 31.95], [-14.171, 12.804, 24.577], [-16.257, 14.01, 26.295], [-16.259, 16.466, 30.275], [-14.127, 15.229, 28.28], [-16.222, 14.012, 31.958], [-16.243, 16.526, 24.613], [-0.007, -0.016, 21.413], [-2.106, 7.389, 21.416], [-3.202, 3.15, 21.352], [-4.222, -1.177, 21.391], [-5.368, -5.554, 21.417], [-5.334, 10.446, 21.478], [-6.454, 6.181, 21.312], [-7.445, 1.867, 21.201], [-8.461, -2.48, 21.347], [-9.611, -6.783, 21.429], [-10.709, 4.877, 21.27], [-11.678, 0.553, 21.31], [-9.982, 2.429, 19.605], [-7.83, -4.975, 19.73], [-8.964, -9.225, 19.711], [-14.24, 1.193, 19.771], [-4.598, 8.038, 19.761], [-10.97, -1.919, 19.698], [-12.048, -6.115, 19.724], [-2.459, 0.663, 19.732], [-3.546, -3.698, 19.803], [-8.946, 6.801, 19.682], [-5.652, 3.762, 19.636], [-6.682, -0.654, 19.667], [-12.435, 3.077, 17.172], [-10.303, -4.308, 17.172], [-0.711, 2.461, 17.172], [-1.776, -1.846, 17.172], [-7.106, 8.615, 17.172], [-2.842, 9.846, 17.172], [-3.908, 5.538, 17.172], [-4.974, 1.231, 17.172], [-6.04, -3.077, 17.172], [-7.106, -7.384, 17.172], [-8.171, 4.308, 17.172], [-9.237, 0.0, 17.172], [-7.461, 1.846, 15.527], [-5.329, -5.538, 15.527], [-10.658, 4.923, 15.527], [-11.724, 0.615, 15.527], [-2.132, 7.384, 15.527], [-8.527, -2.461, 15.527], [-9.592, -6.769, 15.527], [0.0, 0.0, 15.527], [-5.329, 10.461, 15.527], [-6.395, 6.154, 15.527], [-3.198, 3.077, 15.527], [-4.263, -1.231, 15.527], [-9.948, 2.461, 13.009], [-7.816, -4.923, 13.009], [-8.882, -9.23, 13.009], [-14.211, 1.231, 13.009], [-4.619, 8.0, 13.009], [-11.014, -1.846, 13.009], [-12.079, -6.154, 13.009], [-2.487, 0.615, 13.009], [-3.553, -3.692, 13.009], [-8.882, 6.769, 13.009], [-5.684, 3.692, 13.009], [-6.75, -0.615, 13.009], [-4.974, 1.231, 11.364], [-7.106, 8.615, 11.364], [-8.171, 4.308, 11.364], [-9.237, 0.0, 11.364], [-10.303, -4.308, 11.364], [-6.04, -3.077, 11.364], [-7.106, -7.384, 11.364], [-12.435, 3.077, 11.364], [-13.5, -1.231, 11.364], [-3.908, 5.538, 11.364], [-11.369, -8.615, 11.364], [-1.776, -1.846, 11.364], [-7.461, 1.846, 8.819], [-5.329, -5.538, 8.819], [-10.658, 4.923, 8.819], [-11.724, 0.615, 8.819], [-2.132, 7.384, 8.819], [-8.527, -2.461, 8.819], [-9.592, -6.769, 8.819], [0.0, 0.0, 8.819], [-5.329, 10.461, 8.819], [-6.395, 6.154, 8.819], [-3.198, 3.077, 8.819], [-4.263, -1.231, 8.819], [-2.487, 0.615, 7.17], [-4.619, 8.0, 7.17], [-5.684, 3.692, 7.17], [-6.75, -0.615, 7.17], [-7.816, -4.923, 7.17], [-7.816, 11.076, 7.17], [-8.882, 6.769, 7.17], [-9.948, 2.461, 7.17], [-11.014, -1.846, 7.17], [-12.079, -6.154, 7.17], [-13.145, 5.538, 7.17], [-14.211, 1.231, 7.17]]}}], "notes_on_the_results": {"notes": ["in the slab's own method the sheet's conduction edge lies at +0.00 eV from the Fermi level, so with 0.1 eV of smearing electrons enter that band and hold the Fermi level there; the electron barrier uses HSE06's edge with its spin–orbit shift, which lies at −0.23 eV from that one", "a negative electron barrier means that there is none, and its size is overstated, by up to 0.23 eV, since in the slab's own method, which has no spin–orbit coupling, that band begins to fill so much later"]}, "run_times": ["starting structure from the learned potential PET-MAD, 2 runs (137 to 161 atoms): 45 to 50 s each on 16 vCPUs (AMD EPYC).", "r²SCAN+rVV10 relaxation in our DFT code, 2 runs (137 to 161 atoms): 3,244 to 6,399 s each on 60 vCPUs (Intel Xeon).", "r²SCAN+rVV10 single point in our DFT code, 2 runs (137 to 161 atoms): 236 to 356 s each on 60 vCPUs (AMD EPYC).", "r²SCAN+rVV10 single points on the whole and its two parts in our DFT code, 2 runs (137 to 161 atoms): 356 to 1,487 s each on 60 vCPUs (AMD EPYC, Intel Xeon)."]}